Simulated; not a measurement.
{"formula": "C26H32N2O13", "space_group": "C2", "property": "relaxed structure and formation energy", "method": {"name": "r²SCAN+rVV10", "program": "dft", "known_error": "On molecular and organic crystals with hydrogen in our tests, none with a Hubbard U, it put 14 formation energies 0.1 eV per atom below their measured enthalpies, and made volumes 5% too small, on average. Its competing phases and elements may have used any of our builds. Put on one zero, their energies agreed within 0.13 meV per atom in nine of ten, but about one magnetic run in fifty ended in another state."}, "notes": ["DFT took every step of the relaxation. No distortion of lower symmetry was looked for, except any that an order of spins or orbitals brings, so the crystal may be unstable against one.", "The hull is built from a list of measured and predicted phases of these elements, in the same method. Most of those were relaxed by a learned potential and then loosely by DFT, which in a few left the potential's cell as it was.", "The formation energy leaves out zero-point energy, which matters with so much hydrogen, and in our tests those of compounds rich in N–H bonds lay 0.06 to 0.19 eV per atom below their measured enthalpies.", "The cohesive energy is relative to free atoms, and not to free molecules.", "An organic compound can lie far above the hull and still keep, since its bonds change only over high barriers.", "The groups are judged by their atoms' distances, and leave out bonds to metals.", "A label such as C1 counts that element's sites, in the structure's order.", "The formation energy is relative to graphite, H₂ molecules, O₂ molecules and N₂ molecules.", "Our list of phases has no other structure of this formula, so none was compared.", "In a crystal of molecules, the gap in r²SCAN+rVV10 was typically 35 to 45% narrower than by G₀W₀ in our tests."], "values": {"formation_energy_eV_per_atom": -0.42, "energy_above_hull_meV_per_atom": 192, "cohesive_energy_eV_per_atom": 4.83, "band_gap_eV": 3.71, "gap_is_direct": true, "least_direct_gap_eV": 3.71, "density_g_per_cm3": 1.44, "volume_Å3_per_atom": 9.16, "magnetic_order": "none", "covalent_groups_of_non_metals_per_formula_unit": {"C13H15NO6": 2, "H2O": 1}, "dimensions_of_bonding": 0, "is_polar": true, "nearest_neighbours_Å": {"H–O": 0.98, "H–N": 1.02, "C–H": 1.08, "C–O": 1.21, "C–C": 1.38}, "neighbours": {"C1 and C7": "2 O at 1.21 to 1.34 Å (123 to 124° apart) and 1 C at 1.50 to 1.52 Å", "C2": "1 H at 1.10 Å, 1 N at 1.45 Å and 2 C at 1.52 Å", "C3 and C11": "3 H at 1.09 Å and 1 O at 1.44 to 1.45 Å", "C4": "3 C (2 at 1.39 and 1 at 1.52 Å)", "C5": "1 O at 1.24 Å, 1 N at 1.33 Å (O–C–N 122°) and 1 C at 1.51 Å", "C6, C9, C10 and C12": "1 H at 1.08 to 1.09 Å and 2 C at 1.38 to 1.40 Å (C–C–C 120 to 121°)", "C8": "2 H at 1.09 Å (108° apart) and 2 C at 1.50 and 1.51 Å (C–C–C 111°)", "C13": "1 O at 1.35 Å and 2 C at 1.40 Å", "H1": "1 O at 0.98 Å, facing 1 O at 1.79 Å (O–H···O 172°)", "H2, H4, H5, H6, H7, H8, H9, H10, H11, H12, H13, H15 and H16": "1 C at 1.08 to 1.10 Å", "H3": "1 N at 1.02 Å, facing 1 O at 2.01 Å (N–H···O 156°)", "H14": "1 O at 0.99 Å, facing 1 O at 1.61 Å (O–H···O 168°)", "O1": "2 H at 0.98 Å (105° apart)", "O2, O4 and O5": "1 C at 1.21 to 1.24 Å", "O3 and O6": "2 C at 1.33 to 1.45 Å (114 to 115° apart)", "O7": "1 H at 0.99 Å and 1 C at 1.35 Å", "N": "1 H at 1.02 Å and 2 C at 1.33 and 1.45 Å (C–N–C 120°)"}, "lowest_mixture_of_other_formulas": [{"formula": "H2O", "space_group": "R-3", "share_of_atoms": 0.452, "formation_energy_eV_per_atom": -1.067, "structure_is_from": "the Materials Project"}, {"formula": "C", "share_of_atoms": 0.356}, {"formula": "NH3·H2O", "space_group": "Pbca", "share_of_atoms": 0.192, "formation_energy_eV_per_atom": -0.675}], "energy_above_that_mixture_meV_per_atom": 192}, "structure": {"cell": {"a": 22.792, "b": 5.103, "c": 12.987, "beta": 117.67}, "sites": [["C", "4c", 0.0044, -0.0089, 0.7257], ["C", "4c", 0.0492, 0.8128, 0.275], ["C", "4c", 0.0715, 0.0885, 0.6387], ["C", "4c", 0.1077, 0.8065, 0.3961], ["C", "4c", 0.1118, 0.7904, 0.1679], ["C", "4c", 0.1121, 0.6084, 0.4731], ["C", "4c", 0.1271, 0.7499, 0.9917], ["C", "4c", 0.1328, 0.9281, 0.0873], ["C", "4c", 0.1564, 1, 0.4335], ["C", "4c", 0.1633, 0.6051, 0.5858], ["C", "4c", 0.1737, 0.6082, 0.8743], ["C", "4c", 0.2083, 0.9979, 0.5461], ["C", "4c", 0.2114, 0.802, 0.6235], ["H", "4c", 0.0256, 0.4222, 0.9763], ["H", "4c", 0.0283, 0.6151, 0.252], ["H", "4c", 0.0433, 0.0756, 0.1414], ["H", "4c", 0.0518, 0.2876, 0.6224], ["H", "4c", 0.0751, 0.4542, 0.4439], ["H", "4c", 0.078, 0.0135, 0.5664], ["H", "4c", 0.1022, 0.1009, 0.0475], ["H", "4c", 0.1184, 0.0859, 0.7187], ["H", "4c", 0.1252, 0.6239, 0.7984], ["H", "4c", 0.1542, 0.155, 0.3744], ["H", "4c", 0.1676, 0.4488, 0.6454], ["H", "4c", 0.1837, 0.9945, 0.1391], ["H", "4c", 0.1818, 0.4059, 0.9048], ["H", "4c", 0.2051, 0.4231, 0.2486], ["H", "4c", 0.2128, 0.6751, 0.8551], ["H", "4c", 0.2463, 0.1483, 0.5743], ["O", "2a", 0, 0.3063, 0], ["O", "4c", 0.025, 0.1845, 0.7857], ["O", "4c", 0.0249, 0.9134, 0.6495], ["O", "4c", 0.0816, 0.599, 0.9402], ["O", "4c", 0.1374, 0.5808, 0.2161], ["O", "4c", 0.177, 0.7776, 0.9661], ["O", "4c", 0.241, 0.2941, 0.2649], ["N", "4c", 0.0662, 0.9113, 0.1877]], "relaxed_in": "r²SCAN+rVV10", "before_relaxation": {"source": "a measured one from the Crystallography Open Database", "space_group": "C2", "cell": {"a": 22.776, "b": 5.305, "c": 13.069, "beta": 117.61}, "sites": [["C", "4c", 0.0012, 0, 0.7228], ["C", "4c", 0.0508, 0.8216, 0.2767], ["C", "4c", 0.0723, 0.084, 0.643], ["C", "4c", 0.1097, 0.8109, 0.3975], ["C", "4c", 0.1119, 0.786, 0.1676], ["C", "4c", 0.1142, 0.6135, 0.4707], ["C", "4c", 0.1288, 0.7292, 0.9939], ["C", "4c", 0.1324, 0.9098, 0.0845], ["C", "4c", 0.1579, 0.9964, 0.4365], ["C", "4c", 0.1661, 0.6042, 0.5825], ["C", "4c", 0.1753, 0.604, 0.875], ["C", "4c", 0.2104, 0.9876, 0.5485], ["C", "4c", 0.2138, 0.7922, 0.6216], ["H", "4c", 0.0266, 0.4028, 0.982], ["H", "4c", 0.0316, 0.6527, 0.255], ["H", "4c", 0.0487, 0.0548, 0.149], ["H", "4c", 0.053, 0.2486, 0.6209], ["H", "4c", 0.0823, 0.4868, 0.4448], ["H", "4c", 0.0831, 0.02, 0.585], ["H", "4c", 0.1037, 0.0525, 0.0478], ["H", "4c", 0.1119, 0.0945, 0.7155], ["H", "4c", 0.1322, 0.6099, 0.8093], ["H", "4c", 0.1553, 0.1282, 0.3876], ["H", "4c", 0.1688, 0.4717, 0.6311], ["H", "4c", 0.1774, 0.9724, 0.1272], ["H", "4c", 0.185, 0.4343, 0.9034], ["H", "4c", 0.2058, 0.3928, 0.25], ["H", "4c", 0.2079, 0.6594, 0.8527], ["H", "4c", 0.2429, 0.1119, 0.5738], ["O", "2a", 0, 0.2906, 0], ["O", "4c", 0.0163, 0.1973, 0.7732], ["O", "4c", 0.0257, 0.9169, 0.6543], ["O", "4c", 0.0867, 0.5742, 0.9483], ["O", "4c", 0.1361, 0.5833, 0.2151], ["O", "4c", 0.1766, 0.7677, 0.9648], ["O", "4c", 0.2372, 0.2766, 0.2672], ["N", "4c", 0.0687, 0.9129, 0.1897]]}}, "measured": ["Measured at 100 K: a = 22.776 Å, b = 5.305 Å, c = 13.069 Å and β = 117.61° (Mohammat et al., Acta Crystallographica E, 2008; COD 2218008). The relaxed volume is 4.4% smaller. In the measured cell, the relaxed fractional coordinates put every atom within 0.26 Å of its measured place."], "notes_on_the_results": {"notes": ["The strongest bonds, judged by their lengths, form separate C₁₃H₁₅O₆N and H₂O groups, and the shortest contact between those is H–O at 1.61 Å. That joins two of one kind of part, and not parts of different kinds. Between atoms other than H it is O–O at 2.59 Å.", "No moments survive from a start with parallel spins.", "The band gap is direct, at the zone-boundary point k = (0, 0, 0.5). Here k is in the reciprocal axes of the conventional cell."]}, "run_times": {"relaxation_and_ground_state": ["The learned potential PET-MAD, first guess at the structure, which DFT may not use (73 atoms): 52 s on 4 vCPUs (AMD EPYC).", "r²SCAN+rVV10 single point, 2 runs (73 atoms, 24 k-points, spin-polarised): 53 to 55 s each on 16 vCPUs (Intel Xeon).", "r²SCAN+rVV10 relaxation, 5 runs (73 atoms): from 61 s (60 k-points, 2 steps) to 92 s (24 k-points, 13 steps) on 16 vCPUs (Intel Xeon), summing to 6.4 min.", "r²SCAN+rVV10 single point with band energies, 2 runs (73 atoms, 24 k-points): 23 s (bands at 18 k-points) and 79 s (bands at 44 k-points) on 16 vCPUs (Intel Xeon).", "Together these used 2.7 vCPU-hours."]}}